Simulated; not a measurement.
{"title": "CH₃Cl breaking its C–Cl bond, on bare Ta(110)", "sort": "an etchant's dissociation", "process": "chemical etching, by neutral molecules or atoms in a vacuum, with no ions, light or solvent", "equation": "the surface + CH₃Cl(g) → CH₃ (on 3 Ta) + Cl (on 3 Ta)", "notation": "A star marks an atom that is bound to the rest of the solid, a dot a dangling bond, and (g) one molecule or atom in the gas.", "surface": "bare Ta(110).", "molecules": ["CH₃Cl, chloromethane"], "series": [{"series": "A molecule breaks one of its bonds on a bare surface (the surface: bare Ta(110))", "what_changes": "the etchant", "here": "CH₃Cl"}, {"series": "A molecule breaks one of its bonds on a bare surface (the etchant: CH₃Cl)", "what_changes": "the surface and its site", "here": "bare Ta(110)"}], "method": {"slab": "The slab was cut from the bulk crystal, with 4 atomic layers. The lowest 2 are held at the bulk's places. For this record DFT relaxed all but the 32 held atoms of the slab's 64 (Ta₆₄), in a periodic cell of 11.41 by 11.41 Å at 109° (1.23 nm²) that is 25 Å high.", "dft": "Plane-wave PAW DFT, with a cutoff of 510 eV (around which the plane waves fade out), a 3×3 mesh of k-points shifted from Γ by 0.5 and 0.5 of a step, Gaussian smearing of 0.2 eV and a dipole correction. Each gas is one molecule in a box, at the same cutoff. Structures were converged on r²SCAN+rVV10's own forces, to 0.03 eV/Å unless a doubt says otherwise, by our optimiser, in which a learned potential only chooses the next point. Each energy is then a single point with a search for lower electronic states, magnetic ones included. The values in rev-vdW-DF2 and RPBE are such single points on r²SCAN+rVV10's structures, and not those methods' own minima or saddles. RPBE has no dispersion term, so can put a state that dispersion binds, as it does a large adsorbed molecule, far too high.", "search": "Paths were searched with the potential PET-MAD (PET-MAD-S 1.6, learned from r²SCAN without spin), with D3(BJ) added. From 3 choices of reacting atoms it relaxed 110 poses with the bonds half made, tried to climb from 18 of them to saddles, and drove the bonds from 10 other starts, and found 12 paths, repeats included. The choices were of these sorts: with only Cl drawn to Ta; with Cl drawn to Ta and C to Ta. 4 of the lowest paths were then tried in DFT. The record gives one that runs downhill from the gas if there is one, and otherwise the lowest, preferring those without side reactions. A lower path, or another reaction altogether, may exist. Any barrier between the gas and the path's start wasn't searched for in DFT. Beside those counts, a second search from 40 new starts, with another learned potential, offered DFT no further path. The lowest product was sought from poses of the whole gas, and then by 398 relaxations in another learned potential, with the fragments set down at random sites or as in like cases' products. DFT relaxed 4 of the forms that those searches gave. The times that are listed leave out those searches' runs on the potentials.", "zero_point_terms": "They are harmonic, from the vibrations of 7 atoms at and around the reacting bonds, with all the others held.", "warnings": "The optimiser's points go through the program's interface for dynamics, which can warn of a trajectory's energy whenever the search jumps to an unrelated structure. A real change of electronic state at a given structure shows against its single point, and is then listed as a doubt."}, "known_errors": ["This sort of step hasn't been checked against measurements. Where 17 saddles from the same search were set against experiments, mostly for small molecules on silicon and metals, r²SCAN+rVV10's energy from the gas was off by 0.38 eV on average (70% of their mean size), and too low in 16. In a related check of 14 measured bonds of H, O, Cl and I atoms to metals, r²SCAN+rVV10 overbound by a mean 12% (28% in the four with a halogen), where RPBE erred by 5%.", "In a random 44 steps with a whole barrier, a harder search from another seed moved that by a mean 0.04 eV (3%), and lowered no highest saddle by over 0.05 eV, but in two it found only a barrier 0.3 or 0.5 eV (5 or 48%) higher. Of eight with a partial or stray path, it lowered one by 1.05 eV (75% of those barriers' mean). Of 11 with no barrier, it gave a saddle in one. ", "Energies are electronic ones, extrapolated to no smearing, with no zero-point, thermal or entropy terms and no spin–orbit coupling. They hold for this slab and coverage, and the slab's size wasn't varied for this case."], "reacting_bonds": {"mechanism_searched": "One C–Cl bond parts. The halves were drawn towards open atoms of the surface, but are free to end anywhere, or to part further.", "site_and_mechanism": "with Cl drawn to Ta and C to Ta", "bonds_to_break": ["Cl69–C65"], "pairs_that_the_search_drew_together": ["Ta49–Cl69", "Ta54–C65"]}, "outcome": "No barrier was found along this path. DFT followed it downhill to the reacted state. It starts 0.89 eV below the reactants apart, with the gas's nearest atom 2.6 Å from one of the surface's. That took a rough scan of the bonds' lengths out of a shallow minimum, which rose by no more than 0.05 eV. The lowest product found with no other bond of the gas parted is CH₃ (on 3 Ta) + Cl (on 4 Ta).", "values": [{"quantity": "barrier from the path's start to its end"}, {"quantity": "adsorption energy", "definition": "The energy of the path's start less that of the reactants apart. It's negative where the gas binds, before it reacts. Only places near the reacting sites were searched.", "eV": {"r²SCAN+rVV10": -0.89, "rev-vdW-DF2": -0.7, "RPBE": -0.07}, "agreement": "The slab's 2 methods with dispersion agree on the sign, and span 0.19 eV, or 21% of r²SCAN+rVV10's value. RPBE, without dispersion, has the same sign as r²SCAN+rVV10.", "zero_point_term_to_add_eV": {"r²SCAN+rVV10": 0.01}}, {"quantity": "reaction energy", "definition": "The energy of the path's end less that of the reactants apart. It's negative where the step releases energy. The product is the minimum in which this path ends, and may not be the lowest.", "eV": {"r²SCAN+rVV10": -4.18, "rev-vdW-DF2": -3.6, "RPBE": -2.68}, "agreement": "The slab's 2 methods with dispersion agree on the sign, and span 0.58 eV, or 14% of r²SCAN+rVV10's value. RPBE, without dispersion, has the same sign as r²SCAN+rVV10.", "zero_point_term_to_add_eV": {"r²SCAN+rVV10": -0.07}}, {"quantity": "reaction energy to the lowest product found", "definition": "The energy of the same bond's splitting, to the lowest product of a separate search over sites and conformers, which a learned potential proposed and DFT relaxed. No path to that product was calculated. This case's series take this value. In it C65 is bonded to H68, H67, H66, Ta56, Ta60 and Ta55; Cl69 is bonded to Ta61, Ta50, Ta62 and Ta49.", "eV": {"r²SCAN+rVV10": -4.3, "rev-vdW-DF2": -3.68, "RPBE": -2.8}, "agreement": "The slab's 2 methods with dispersion agree on the sign, and span 0.62 eV, or 14% of r²SCAN+rVV10's value. RPBE, without dispersion, has the same sign as r²SCAN+rVV10."}], "states": {"about": "All of these are r²SCAN+rVV10's, unless a key names another method. An atom's number is its place in the cell, and a bonded neighbour is any atom within about 1.3 times the sum of the covalent radii, which at a saddle can be a mere contact. Energies count from the surface before the step, with any arriving gas far away. Stiff vibrations are the harmonic ones above 1300 cm⁻¹, of the atoms around the reacting bonds alone. Where a molecule has no bound empty level, its LUMO is a state of its box. A d band's centre is taken from 10 eV below the Fermi level to 5 eV above. The dipole is the whole cell's, and is positive where its positive end is on top.", "in_order": [{"state": "the surface before the step", "is": "a minimum", "bonded_neighbours_Å": {"Ta49": "10 Ta at 2.78 to 3.29", "Ta54": "10 Ta at 2.78 to 3.29"}, "bader_charges_e": {"Ta49": -0.13, "Ta54": -0.13}, "work_function_eV": 4.98, "d_band_centres_from_the_fermi_level_eV": {"Ta49": 0.65, "Ta54": 0.65}, "dipole_e_Å": 0.04}, {"state": "the arriving gas", "is": "a molecule of CH₃Cl", "lengths_Å": {"Cl69–C65": 1.78}, "stiff_vibrations_per_cm": [1375, 1478, 1480, 3066, 3168, 3169], "bonded_neighbours_Å": {"C65": "H68 1.09, H67 1.09, H66 1.09, Cl69 1.78", "Cl69": "C65 1.78"}, "bader_charges_e": {"C65": 0.17, "Cl69": -0.3}, "homo_lumo_gap_eV": {"r²SCAN+rVV10": 7.02}}, {"state": "the path's start", "is": "a minimum", "energy_eV": -0.89, "lengths_Å": {"Cl69–C65": 1.87, "Ta49–Cl69": 3.47, "Ta54–C65": 3.89}, "stiff_vibrations_per_cm": [1426, 1438, 3012, 3146, 3193], "bonded_neighbours_Å": {"Ta49": "10 Ta at 2.76 to 3.32", "Ta54": "Cl69 2.62, 10 Ta at 2.81 to 3.32", "C65": "H66 1.09, H67 1.09, H68 1.09, Cl69 1.87", "Cl69": "C65 1.87, Ta54 2.62, Ta53 2.64"}, "bader_charges_e": {"Ta49": -0.09, "Ta54": 0.06, "C65": 0.05, "Cl69": -0.46, "sum over the atoms from the gas": -0.21}, "work_function_eV": 4.21, "dipole_e_Å": 0.56, "other_bonds_since_the_reactants": "Ta53–Cl69 and Ta54–Cl69 formed"}, {"state": "the path's end", "is": "a minimum", "energy_eV": -4.18, "lengths_Å": {"Cl69–C65": 3.44, "Ta49–Cl69": 2.53, "Ta54–C65": 2.46}, "stiff_vibrations_per_cm": [1316, 1372, 2765, 2822, 2914], "bonded_neighbours_Å": {"Ta49": "Cl69 2.53, 10 Ta at 2.78 to 3.48", "Ta54": "C65 2.46, Cl69 2.58, 10 Ta at 2.79 to 3.48", "C65": "H67 1.11, H68 1.11, H66 1.12, Ta58 2.40, Ta59 2.44, Ta54 2.46", "Cl69": "Ta49 2.53, Ta54 2.58, Ta53 2.66"}, "bader_charges_e": {"Ta49": 0.08, "Ta54": 0.35, "C65": -0.66, "Cl69": -0.73, "sum over the atoms from the gas": -1.38}, "work_function_eV": 4.58, "dipole_e_Å": 0.32, "other_bonds_since_the_reactants": "Ta53–Cl69, Ta54–Cl69, Ta58–C65, Ta59–C65 and Ta59–H66 formed"}]}, "structures": {"about": "Positions in Å of the reacting groups and the atoms that hold them, with the vacuum along +z. The minima and saddles are r²SCAN+rVV10's. The slab is periodic in its plane, so two bonded atoms may be printed a cell apart.", "the path's start": "Ta49 3.75 5.39 12.86; Ta53 6.68 5.33 12.96; Ta54 5.67 8.09 12.95; Ta58 8.63 8.07 12.84; Ta59 7.59 10.75 12.89; C65 7.44 7.12 16.28; H66 7.19 8.10 16.68; H67 7.46 6.34 17.03; H68 8.33 7.13 15.65; Cl69 6.03 6.69 15.13", "the path's end": "Ta49 3.76 5.32 12.93; Ta53 6.72 5.32 12.92; Ta54 5.75 8.17 12.98; Ta58 8.62 8.03 12.90; Ta59 7.60 10.75 12.93; C65 7.33 9.05 14.64; H66 7.49 10.07 15.07; H67 6.42 8.72 15.18; H68 8.15 8.45 15.11; Cl69 5.13 6.40 14.75"}, "run_times": ["search for the step's paths with the learned potential PET-MAD and D3(BJ) (69 atoms): 1,370 s on 16 vCPUs (Intel Xeon).", "starts for a second search with the learned potential PET-MAD and D3(BJ) (69 atoms): 171 s on 8 vCPUs (Intel Xeon).", "searches for saddles and their ends with a learned potential, and not DFT (69 atoms): 22 s on one shared H100.", "r²SCAN+rVV10 relaxation, with the learned potential PET-MAD choosing the steps, 8 runs (64 to 69 atoms): 275 to 1,808 s each on 16 vCPUs (AMD EPYC, AMD EPYC 9755, Intel Xeon 6975P-C, Intel Xeon Platinum 8375C).", "r²SCAN+rVV10 single point, with a search for lower electronic states, 11 runs (64 to 69 atoms): 1,497 to 5,043 s each on 16 vCPUs (AMD EPYC, AMD EPYC 9755, Intel Xeon, Intel Xeon 6975P-C).", "r²SCAN+rVV10 relaxation of a molecule in the DFT code, with the learned potential PET-MAD choosing the steps (5 atoms): 14 s on 8 vCPUs (AMD EPYC).", "r²SCAN+rVV10 single point of a molecule in the DFT code, with a search for lower electronic states (5 atoms): 18 s on 8 vCPUs (AMD EPYC).", "r²SCAN+rVV10 search for saddles and their ends in the DFT code, with the learned potential PET-MAD choosing the steps (69 atoms): 12,739 s on 16 vCPUs (Intel Xeon 6975P-C).", "a run of the DFT code that needed more memory (69 atoms): 20,228 s on 32 vCPUs (AMD EPYC).", "r²SCAN+rVV10 search for saddles and their ends in the DFT code, with the learned potential PET-MAD choosing the steps (69 atoms): 54,039 s on 60 vCPUs (AMD EPYC).", "r²SCAN+rVV10 single point, with a search for lower electronic states, 2 runs (69 atoms): 1,381 to 1,383 s each on 32 vCPUs (AMD EPYC 9755).", "a run of the DFT code that needed more memory, 2 runs (69 atoms): 1,201 to 1,377 s each on 16 vCPUs (AMD EPYC 9755, Intel Xeon 6975P-C).", "rev-vdW-DF2 single point, with a search for lower electronic states (69 atoms): 647 s on 32 vCPUs (AMD EPYC 9755).", "RPBE single point, with a search for lower electronic states, 2 runs (64 to 69 atoms): 914 to 1,296 s each on 16 vCPUs (AMD EPYC, AMD EPYC 9755).", "rev-vdW-DF2 single point of a molecule in the DFT code, with a search for lower electronic states (5 atoms): 15 s on 8 vCPUs (AMD EPYC).", "RPBE single point of a molecule in the DFT code, with a search for lower electronic states (5 atoms): 9 s on 8 vCPUs (AMD EPYC).", "rev-vdW-DF2 single point, with a search for lower electronic states (64 atoms): 841 s on 16 vCPUs (Intel Xeon 6975P-C).", "rev-vdW-DF2 single points on 2 structures in the DFT code, with a search for lower electronic states (69 atoms): 1,819 s on 32 vCPUs (AMD EPYC 9755).", "RPBE single points on 2 structures in the DFT code, with a search for lower electronic states (69 atoms): 2,774 s on 16 vCPUs (AMD EPYC 9755).", "r²SCAN+rVV10 force constants by finite differences in the DFT code, 3 runs (64 to 69 atoms): 1,718 to 5,171 s each on 16 vCPUs (AMD EPYC 9755, Intel Xeon 6975P-C, Intel Xeon Platinum 8488C).", "r²SCAN+rVV10 force constants by finite differences in the DFT code (5 atoms): 63 s on 8 vCPUs (AMD EPYC)."]}